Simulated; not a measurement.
{"formula": "CuRhO2", "space_group": "R-3m", "property": "surface energy and band edges", "of": {"face": "(1 0 -1 1)", "termination": "half a plane of Cu, with O at 0.28 Å beneath it as cut"}, "method": {"name": "r²SCAN on a slab, with HSE06 for the band edges that are marked so", "program": "dft", "known_error": "In our tests on ten faces, ionisation energies were on average 0.4 eV off in HSE06 and 0.8 in r²SCAN, and up to 1.1 and 1.7 too low (MgO), and seven faces' affinities 0.3 and 0.4 eV off on average, and up to 0.9 and 1.2; the surface energy is untested."}, "notes": ["The band edges given are the crystal's own.", "The surface stress is rough: in our test on one face of a metal, it went from 0.8 to 1.9 N/m with the mesh and the thickness.", "The cut leaves half of one plane on each side, and a face that ends in a whole plane can have very different values.", "The cut breaks 11.3 Rh–O (2.05 Å) and 5.6 Cu–O (1.83 Å) bonds per nm², for the two new faces together.", "The slab is bare and stoichiometric. A learned potential (PET-OMat) chose its cut and starting positions, from which r²SCAN relaxed it, with its middle held. A reconstruction may have been missed.", "The remaining notes are on the crystal's structure and ground state.", "r²SCAN puts Cu's and Ag's filled d levels too high, so such a compound's gap is typically 0.8 to 1.5 eV too narrow, and can close."], "caution": "Some of these results are doubtful; see the notes after them.", "structure": {"cell": {"a": 3.085, "c": 17.024}, "sites": [["Cu", "3a", 0, 0, 0], ["Rh", "3b", 0, 0, 0.5], ["O", "6c", 0, 0, 0.1072]], "relaxed_in": "r²SCAN", "starting_structure": "a measured one from the Crystallography Open Database", "slab": {"atoms": 64, "thickness_A": 21.1, "surface_cell": {"a": 3.09, "b": 11.49, "gamma": 90.0}}}, "values": {"surface_energy_J_per_m2": 1.7, "ionisation_energy_eV": 5.79, "electron_affinity_eV": 4.8, "ionisation_energy_hse06_eV": 6.19, "electron_affinity_hse06_eV": 3.93, "work_function_eV": 5.63, "gap_at_face_eV": 0.0, "tensile_surface_stress_averaged_over_directions_N_per_m": 0.8, "outer_atoms_move_out_from_slab_middle_A": {"Cu": -0.64}}, "ground_state": {"method": "r²SCAN", "program": "dft", "energy_above_hull_meV_per_atom": 0, "magnetic_order": "none"}, "notes_on_the_results": {"notes": ["Relaxing moves O atoms by up to 1.1 Å, so the values are of a face that has rearranged, and may no longer end as it was cut.", "The face has states of its own at the Fermi level. Moments or a larger reconstruction could open a gap and lower the energy.", "The band edges in HSE06 rest on its gap for the crystal, of 2.25 eV. In our tests on eight semiconductors of Ru or Ir, HSE06's gaps were 0.3 eV wider than measured on average, and r²SCAN's were the nearer in six.", "HSE06 was run on a mesh that is coarse for a slab with no gap, so its band edges are less sure.", "HSE06 changes the step in potential across the face by 0.4 eV, far more than usual, so its band edges are less sure."]}, "run_times": {"this_property": ["The learned potential PET-OMat, first guess at the structure, which DFT may not use (4 atoms): 10 s on 4 vCPUs (AMD EPYC).", "The learned potential PET-OMat, screening and relaxations of candidate slabs, 4 runs (at most 128 atoms): from 38 s (1 face) to 3.5 min (12 faces) on 16 vCPUs, summing to 6.3 min.", "r²SCAN relaxation in a fixed cell (24 atoms, 18 k-points, cell with vacuum, 5 steps): 36 s on 4 vCPUs (Intel Xeon Platinum 8488C).", "r²SCAN relaxation in a fixed cell, 8 runs (cell with vacuum): from 22 s (32 atoms, 32 k-points, 4 steps) to 1.8 min (80 atoms, 16 k-points, 4 steps) on 16 vCPUs, summing to 9.0 min.", "r²SCAN single point, 5 runs: from 11 s (8 atoms, 140 k-points) to 31 s (24 atoms, 50 k-points, cell with vacuum) on 4 vCPUs, summing to 93 s.", "r²SCAN single point, 14 runs: from 17 s (32 atoms, 50 k-points, cell with vacuum) to 1.8 min (32 atoms, 198 k-points, cell with vacuum) on 16 vCPUs (AMD EPYC), summing to 11 min.", "r²SCAN single point with band energies, 3 runs (cell with vacuum): from 33 s (32 atoms, 50 k-points, bands at 37 k-points) to 2.1 min (80 atoms, 20 k-points, bands at 23 k-points) on 16 vCPUs (AMD EPYC), summing to 4.6 min.", "r²SCAN single point with band energies, 2 runs (4 atoms, bands at 1 k-point): 4 s (196 k-points) and 6 s (432 k-points) on 4 vCPUs (AMD EPYC).", "HSE06 single point with band energies (4 atoms, 432 k-points, bands at 4 k-points): 13 s on 16 vCPUs (AMD EPYC).", "HSE06 single point, 2 runs (cell with vacuum): 3.4 min (24 atoms, 18 k-points) and 80 min (48 atoms, 14 k-points) on 16 vCPUs (AMD EPYC).", "HSE06 single point, unfinished, 2 runs (56 atoms, 12 k-points, cell with vacuum): 5.0 h each on 16 vCPUs (AMD EPYC).", "Together these used 191 vCPU-hours.", "These runs were for 5 cuts of its faces together."]}}